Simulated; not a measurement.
{"formula": "Y6Sb5Te", "space_group": "C2/m", "property": "relaxed structure and formation energy", "method": {"name": "r²SCAN+rVV10", "program": "dft"}, "notes": ["A learned potential took the relaxation's first steps, and DFT finished it. No distortion of lower symmetry was looked for, except any that an order of spins or orbitals brings, so the crystal may be unstable against one.", "The values with spin–orbit coupling rest on a further run, with no atom moved. All the others leave it out.", "The hull is built from a list of measured and predicted phases of these elements, in the same method. Most of those were relaxed by a learned potential and then loosely by DFT, which in a few left the potential's cell as it was.", "In our tests the cohesive energies of 22 transition metals missed by 0.4 eV per atom on average, and a compound carries its elements' errors in proportion.", "The states at the Fermi level are averaged over about 0.1 eV.", "A label such as Y1 counts that element's sites, in the structure's order.", "The formation energy is relative to hcp Y (ferromagnetic in r²SCAN+rVV10, unlike the real metal; the moments lower that metal by about 40 meV per Y atom), rhombohedral Sb and trigonal Te.", "Our list of phases has no other structure of this formula, so none was compared."], "values": {"formation_energy_eV_per_atom": -1.47, "energy_above_hull_meV_per_atom": 0, "cohesive_energy_eV_per_atom": 5.01, "band_gap_eV": 0.0, "states_at_fermi_level_per_eV_per_atom": 0.19, "unenhanced_sommerfeld_coefficient_mJ_per_K2_per_mol_of_atoms": 0.45, "density_g_per_cm3": 5.96, "volume_Å3_per_atom": 29.46, "magnetic_order": "none", "formation_energy_with_spin_orbit_eV_per_atom": -1.469, "band_gap_with_spin_orbit_eV": 0.0, "states_at_fermi_level_with_spin_orbit_per_eV_per_atom": 0.19, "dimensions_of_bonding": 3, "is_polar": false, "nearest_neighbours_Å": {"Y–Sb": 3.04, "Y–Te": 3.13}, "neighbours": {"Y1": "5 Sb (1 at 3.04, 2 at 3.08 and 2 at 3.09 Å) and 1 Te at 3.13 Å", "Y2": "5 Sb (1 at 3.06, 2 at 3.08 and 2 at 3.09 Å) and 1 Te at 3.14 Å", "Sb1": "6 Y (2 at 3.04 and 4 at 3.09 Å) [octahedron]", "Sb2": "6 Y (2 at 3.06, 2 at 3.08 and 2 at 3.09 Å) [octahedron]", "Sb3": "6 Y (4 at 3.08 and 2 at 3.09 Å) [octahedron]", "Te": "6 Y (2 at 3.13 and 4 at 3.14 Å) [TeY₆ octahedron]"}, "lowest_mixture_of_other_formulas": [{"formula": "Y5Sb4Te", "space_group": "I4/m", "share_of_atoms": 0.833, "formation_energy_eV_per_atom": -1.477, "structure_is_by_analogy": true}, {"formula": "YSb", "space_group": "Fm-3m", "share_of_atoms": 0.167, "formation_energy_eV_per_atom": -1.405, "structure_is_from": "the Materials Project"}], "energy_above_that_mixture_meV_per_atom": -4}, "structure": {"cell": {"a": 7.562, "b": 13.111, "c": 7.562, "beta": 109.45}, "sites": [["Y", "4i", 0.2449, 0, 0.7525], ["Y", "8j", 0.2456, 0.1696, 0.2462], ["Sb", "2a", 0, 0, 0], ["Sb", "4g", 0, 0.3356, 0], ["Sb", "4h", 0, 0.1672, 0.5], ["Te", "2d", 0, 0.5, 0.5]], "relaxed_in": "r²SCAN+rVV10", "before_relaxation": {"source": "a calculated one from the Alexandria database", "space_group": "C2/m", "cell": {"a": 7.6, "b": 13.154, "c": 7.599, "beta": 109.46}, "sites": [["Y", "4i", 0.2452, 0, 0.7523], ["Y", "8j", 0.2459, 0.1693, 0.2463], ["Sb", "2a", 0, 0, 0], ["Sb", "4g", 0, 0.3355, 0], ["Sb", "4h", 0, 0.1672, 0.5], ["Te", "2d", 0, 0.5, 0.5]]}}, "notes_on_the_results": {"notes": ["The relaxed crystal is itself among the listed phases, one from Alexandria.", "No lower state came from starting with parallel spins."], "on_the_method": {"known_error": "On compounds with a large volume per atom in our tests, it missed measured formation enthalpies by 0.06 eV per atom and volumes by 1.7% on average. Its competing phases and elements may have used any of our builds. Put on one zero, their energies agreed within 0.13 meV per atom in nine of ten, but about one magnetic run in fifty ended in another state."}}, "run_times": {"relaxation_and_ground_state": ["The learned potential PET-MAD, first guess at the structure, which DFT may not use (12 atoms): 13 s on 4 vCPUs (AMD EPYC).", "r²SCAN+rVV10 single point (12 atoms, 3×3×3 k-mesh, spin-polarised): 19 s on 4 vCPUs (AMD EPYC).", "r²SCAN+rVV10 single point, 4 runs (12 atoms): from 7 s (96 k-points, spin-polarised, light settings) to 16 s (294 k-points) on 16 vCPUs (AMD EPYC), summing to 46 s.", "r²SCAN+rVV10 relaxation (12 atoms, 5×5×5 k-mesh, 4 steps): 11 s on 16 vCPUs (AMD EPYC).", "r²SCAN+rVV10 single point with band energies (12 atoms, 135 k-points, bands at 189 k-points): 14 s on 16 vCPUs (AMD EPYC).", "r²SCAN+rVV10 single point with density of states (12 atoms, 4×4×4 k-mesh, 8×8×8 k-mesh for the density of states): 14 s on 16 vCPUs (AMD EPYC).", "r²SCAN+rVV10+SOC single point with density of states (12 atoms, 4×4×4 k-mesh, 8×8×8 k-mesh for the density of states): 51 s on 16 vCPUs (AMD EPYC).", "Together these used 38 vCPU-minutes."]}}